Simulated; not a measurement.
{"formula": "Ca3Gd4O9", "space_group": "R3", "property": "Mössbauer parameters", "of": {"nucleus": "155Gd"}, "method": {"name": "r²SCAN", "program": "dft", "known_error": "In our tests its isomer shifts missed 17 measured ones by 0.02 mm/s on average, of a range of 0.7."}, "notes": ["The parameters are for atoms at rest. Velocities are for the γ ray of 86.5 keV. The coupling is eQVzz, for the ground level's tabulated quadrupole moment Q of +1270 mb (Stone, IAEA, INDC(NDS)-0833, 2021). A site's number counts its element's sites in the structure's order.", "The isomer shift is against a source in SmPd₃, from the density at the nucleus by a straight line that is fitted to the measured shifts of 17 sites. Thirteen of those sites are in closely related silicides, and none is in an oxide. In our tests on three metals, Vzz was 0.4 to 1.6 times the measured one.", "Spin–orbit coupling is left out, which can move the gradients at and beside Gd. In our tests it moved some heavy elements' by next to nothing, and Bi's in Bi₂Se₃ by over half.", "The gradients are those of the magnetic state, whose order, uneven filling of the orbitals or slight distortion can give a site a gradient or an asymmetry that the structure's symmetry forbids.", "The remaining notes are on the crystal's structure and ground state.", "The gap in r²SCAN is typically 20 to 30% too narrow, by our tests.", "r²SCAN can choose the wrong magnetic order, or give one to a crystal that really has none."], "caution": "The crystal's structure or ground state is in some doubt; see the notes after the results.", "values": {"sites": {"Gd1": {"isomer_shift_mm_per_s": 0.44, "quadrupole_coupling_mm_per_s": -3.67, "Vzz_1e21_V_per_m2": -8.33, "asymmetry": 0, "Vzz_axis": "along c"}, "Gd2": {"isomer_shift_mm_per_s": 0.43, "quadrupole_coupling_mm_per_s": -6.94, "Vzz_1e21_V_per_m2": -15.8, "asymmetry": 0, "Vzz_axis": "along c"}, "Gd3": {"isomer_shift_mm_per_s": 0.46, "quadrupole_coupling_mm_per_s": 1.0, "Vzz_1e21_V_per_m2": 2.28, "asymmetry": 0, "Vzz_axis": "along c"}, "Gd4": {"isomer_shift_mm_per_s": 0.4, "quadrupole_coupling_mm_per_s": -0.36, "Vzz_1e21_V_per_m2": -0.82, "asymmetry": 0, "Vzz_axis": "along c"}}, "mean_isomer_shift_mm_per_s": 0.43}, "structure": {"cell": {"a": 5.839, "c": 25.449}, "sites": [["Ca", "3a", 0, 0, 0], ["Ca", "3a", 0, 0, 0.1812], ["Ca", "3a", 0, 0, 0.5652], ["Gd", "3a", 0, 0, 0.3083], ["Gd", "3a", 0, 0, 0.4352], ["Gd", "3a", 0, 0, 0.7425], ["Gd", "3a", 0, 0, 0.8732], ["O", "9b", 0.023, 0.6506, 0.0372], ["O", "9b", 0.0411, 0.3372, 0.9236], ["O", "9b", 0.0436, 0.7079, 0.485]], "relaxed_in": "r²SCAN", "starting_structure": "a guess, made by putting other elements into a known structure and scaling its cell"}, "ground_state": {"method": "r²SCAN", "program": "dft", "energy_above_hull_meV_per_atom": 143, "magnetic_order": "antiferromagnetic", "kind_of_order_is_decided_in_this_method": false}, "notes_on_the_results": {"notes": ["No hyperfine field is given, since in our tests at Eu and Gd its contact part was 3 to 8 times the whole measured field.", "The remaining notes are on the crystal's structure and ground state.", "The crystal's relaxation moved far from the starting structure.", "The magnetic order is undecided, since the lowest states are too close to rank with confidence.", "The gap depends on the order: in r²SCAN and on the same k-points, another state, with a net moment of 14.0 μB per formula unit, has a gap that is 0.17 eV narrower."]}, "run_times": {"this_property": ["r²SCAN single point with electric field gradients (32 atoms, 98 k-points, spin-polarised): 71 s on 16 vCPUs (AMD EPYC)."]}}